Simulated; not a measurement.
{"formula": "La2Cu2O5", "space_group": "C2/m", "property": "effective masses", "method": {"name": "r²SCAN without spin–orbit coupling or phonons, as the bare bands' conductivity masses, averaged over each edge's carriers at 300 K", "program": "The DFT code and BoltzTraP2 26.3.1", "known_error": "We have no test on magnets or on bands as narrow as its electrons', whose masses depend strongly on the functional, and whose real carriers often hop as small polarons."}, "notes": ["A carrier's mass is the harmonic mean over directions.", "The distance to the next band is the least at one k-point, among the states within 0.1 eV of the edge.", "The masses are averaged over magnetic domains.", "The moments are held in their order, which a real crystal may have lost at 300 K. Another order, even of nearly the same energy, can halve or double a heavy mass.", "Values are capped at 50 mₑ. A heavier mass is only rough, and the interpolation's noise can make it far too light.", "The remaining notes are on the crystal's structure and ground state.", "r²SCAN can choose the wrong magnetic order, or give one to a crystal that really has none."], "caution": "Some of these results are doubtful; see the notes after them.", "structure": {"cell": {"a": 13.105, "b": 4.032, "c": 5.105, "beta": 110.34}, "sites": [["La", "4i", 0.3811, 0, 0.6791], ["Cu", "4i", 0.0955, 0, 0.7923], ["O", "2a", 0, 0, 0], ["O", "4i", 0.185, 0, 0.5765], ["O", "4i", 0.4123, 0, 0.2077]], "relaxed_in": "r²SCAN", "starting_structure": "a calculated one from the Alexandria database"}, "values": {"electron_mass_mₑ": 6.1, "electron_masses_by_direction_mₑ": {"along b": 2.6, "at 25° from [10−1]": 14, "at 24° from [101]": 29}, "electron_density_of_states_mass_mₑ": 14, "effective_density_of_conduction_states_at_300_K_per_cm3": 1.3e+21, "distance_to_the_next_conduction_band_of_its_spin_eV": 0.54, "hole_mass_mₑ": 1.2, "hole_masses_by_direction_mₑ": {"along b": 0.41, "at 12° from a": 9.2, "at 12° from the normal to the ab plane": "over 50"}, "hole_density_of_states_mass_mₑ": 6.5, "effective_density_of_valence_states_at_300_K_per_cm3": 4.1e+20, "distance_to_the_next_valence_band_of_its_spin_eV": 0.01}, "ground_state": {"method": "r²SCAN", "program": "dft", "energy_above_hull_meV_per_atom": 26, "magnetic_order": "antiferromagnetic"}, "notes_on_the_results": {"notes": ["Holes: 0.41 mₑ along b, 9.17 at 12° from a and over 61 at 12° from the normal to the ab plane, with a harmonic mean of 1.17. Their density-of-states mass, with all bands and valleys, is 6.48 mₑ. At the edge's own wavevector, the next band of its spin lies 0.06 eV lower. Among the states within 0.1 eV of the edge, that vertical distance falls to about 0.01 eV.", "The gap of these bands, 0.97 eV, is well under HSE06's, 2.95, but HSE06 can overstate the gaps of such compounds, so either may be the nearer.", "The magnetic cell is twice as large as the crystal's primitive cell. That folds the bands, so the next band can be the same one, brought from another wavevector.", "A check of the slopes at some points suggests that the interpolation makes the holes about 9% too light.", "The remaining notes are on the crystal's structure and ground state.", "Another structure of this formula, a measured one (COD 2005541) in space group Pbam, lies 10 meV per atom below the crystal.", "Without a U, the gap in r²SCAN of a compound with moments on an open d shell can be several times too narrow."]}, "run_times": {"this_property": ["r²SCAN single point with band energies, 6 runs (18 atoms, 160 k-points, spin-polarised): from 16 s (bands at 2 k-points) to 62 s (bands at 320 k-points) on 16 vCPUs (AMD EPYC), summing to 4.4 min.", "BoltzTraP2, band interpolation and Boltzmann transport (18 atoms, 8 bands, 649 irreducible k-points): 13 s on 4 vCPUs (AMD EPYC).", "Together these used 71 vCPU-minutes."]}}